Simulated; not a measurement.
{"film": "W", "face": "W(110)", "precursor": "WOCl4", "co_reactants": ["SiH(CH3)3"], "about": "A calculated cycle of thermal atomic layer deposition (ALD), in growth on one face of the film itself, so it says nothing of nucleation on another material. Its values are calculated, and use a measurement only where they say so. The precursor and the process may never have been tried, and volatility wasn't calculated. * marks an adsorbed species, (g) a gas and (s) a solid. Formulas show which atoms are joined, and no multiple bonds.", "caveat": "In rev-vdW-DF2's tests of this slab with Cl, CO and an adatom, a finer k-mesh than the energies' moved an energy of adsorption by up to 0.04 eV (2.1%), a wider cell (where the site was the same) by 0.010 eV (0.5%), and more held layers by 0.02 eV (0.8%), where the percentages are of those energies' mean size.", "series": ["Thermal ALD on W(110) with SiH(CH3)3, in which the metal's precursor changes", "Thermal ALD on W(110) from WOCl4, in which the co-reactant changes", "Thermal ALD from WOCl4 and SiH(CH3)3, in which the film or its face changes"], "conditions": "WOCl4 at 10 Pa for 2 s, then SiH(CH3)3 at 100 Pa for 10 s, each followed by 5 s in vacuum.", "method": {"slab": "The slab was cut from the crystal at rev-vdW-DF2's lattice (a = 3.172 Å), and is 6.7 Å thick, with its lowest 50% of atoms held.", "dft": "Plane-wave PAW DFT in our DFT code. Each adsorbed fragment and each step was calculated alone on a slab about 11 to 14 Å wide. Learned potentials proposed poses and paths, and rev-vdW-DF2 gave the structures and the adsorbates' harmonic vibrations. r²SCAN+rVV10, optB88-vdW and RPBE are single points on those. optB88-vdW is close kin to rev-vdW-DF2, so their agreement shows little. RPBE has no dispersion, and can leave a molecule unbound on those structures, which acts as a false barrier to its landing, so its kinetics means little for bulky precursors.", "network": "The steps were listed by rule: the loss of each ligand, the scissions of small fragments, chosen transfers of H and of ligands, and the ways to volatile products. A step outside that list may be faster. A metal complex or silane that any of our cycles doses is taken only in the pose in which it lands, even where a step makes it on the face. Some have a form that is lower by 0.2 to about 2 eV, so such a step can be far too slow. No step here joins C* to C2*, which can matter. ", "rates": "Harmonic transition-state theory, on the adsorbates' own modes less a saddle's lowest, with those under 50 cm⁻¹ raised to that, and ideal gases with their full entropy. There's no tunnelling, and equivalent paths count once. Diffusion and a molecule's landing in its adsorbed state are assumed to have no barrier. An atom joins or leaves a solid, with no barrier, as a bare adatom. On a flat face a lone one usually lies well above the solid, so the last ligand may leave more easily at a real step or island. A metal atom can also do so with one of the face's O, as at a kink, and in a further run with one halogen. Either can give etching, which may or may not be real. Where DFT's layers of a compound film's own elements, or of Al or Zn, gather into islands, atoms also pass straight between those and the solids, which can speed etching as well as growth, though a step's values are a lone adatom's. Other atoms first have to leave theirs.", "simulation": "Our own mean-field rate equations, with 15 sites a nm² and nothing fitted to measurements, ran from the clean face for up to 100 cycles. Residues can go on building up for thousands, so even a growth that isn't marked as still changing may later fall, or stop. By-products never return, one with a metal, Si or B but no C or H leaves no faster than its vapour pressure in that functional allows (where it isn't also a reactant, and the calculated solids and 100 Pa of O2 can make it up; RPBE's is often many powers of ten above the others', and can give false etching), and the face keeps its structure. In a cycle, residues stay on top and block the face, and a solid that their chemical potentials favour is only noted. The precursor was also run by itself, on the steps that all its cycles on this face share, and once more with its metal's carbides, nitrides, oxides and phosphides free to grow and one atomic layer of the film within reach. Any carbon of its own can also become graphite, with no barrier, in a third such run, and in no other. In those three its own O, and its N except on a nitride, are crowded as its other fragments are. No other solid has a surface of its own, so the model can miss the growth of an oxide that ends a real window. The cycles ended sooner only where they repeated exactly, or were very slow to integrate. Any others are marked as still changing if their deposit varied by over 5% plus 0.005 atoms a nm² in the last 30, unless they swing. A swing's mean can depend on the time steps. Si or B that nothing takes up stays adsorbed, so its dose limits itself by assumption. Bare foreign adatoms that are under 1e-20 a site name no solid, unless the face also holds islands of them, or bare carbon chains.", "crowding": "A fragment's binding weakens as in DFT's layers of it, or of one with the same two or more atoms other than H, and steeply beyond the densest, which a small cell can make too sharp for a large ligand. Any other, and NH3, is raised by the layer's spreading pressure times its van der Waals footprint, and if it's volatile by at most its binding. Any attraction in DFT's layers is left out, unless single atoms gather into islands. A gas with a calculated vapour pressure counts as volatile above 1e-4 Pa, a sharp switch that can itself start or stop the growth. Only this cycle's own layers lend their curves, so another cycle on this face may crowd the same fragment differently. A molecule that may lie on top of the layer takes almost no room, so one that evaporates slowly can pile up past a layer. A metal complex's saddle is raised as its reactants are, and any other by the mean of its two sides. There are no hydrogen bonds between unlike species, so NH3 and H2O are hindered too much. In 5678 of our rev-vdW-DF2 calculations of a fragment or a saddle in a layer of another, made after this rule was chosen, the mean rise was 0.52 eV, and 0.80 eV by this rule, whose mean error was 0.50 eV (77% of the rises' mean size). 40% of those layers were of O, CO, Cl or F, and 75% on pure metals. A full layer can jam, since a step's products need their whole size in it, which can give a false lack of growth. Growth can be very sensitive to those sizes: making one residue 7% smaller cut one cycle's a hundredfold, and giving fragments that differ only in H their own sizes, in place of one, moved some onsets by over 200 K, in several functionals alike. The model also assumes that H crowds only H, that bare metal atoms crowd only each other, that a co-reactant's own O, N, halogen, Si, B, Al or Zn species crowd only each other (but for O beside a halide or oxide precursor), and that all the rest crowd each other. In DFT's layers those groups do crowd each other. The assumption stands in for a real layer's defects and for reactions on top of it, so the groups' amounts can add up to more than a real face holds. One further run has a single group."}, "checks_against_measurements": ["This model missed our pass mark against published processes (70% of each outcome right, and temperatures within 50 K, better than guessing their median and 75% in order). So did an earlier version, whose cases guided its changes. It ran at its own doses, on flat faces, and is fitted to no case, but wasn't built blind to any. Growth counted, self-limited or not, at any temperature that the paper tried, unless one foreign solid stayed favoured. The figures are rev-vdW-DF2's. Its new cases are too few for a pass. Of 6 processes that grew the metal, it grew it in 3, but all of those are just old cases with one more dose. In 6 that grew an oxide or a nitride, it grew no metal, but nothing else either. For 7 precursors, its temperatures of decomposition were a mean 219 K from the published ones (42% of the absolute temperature; +162 K with its sign), or 120 K (23%; +40 K) if their carbon can become graphite, against 85 K for guessing their median. Many of the published ones are only upper bounds, and one is disputed. On the old cases, which are no test of the changes, it grew the metal in 19 of the 24 that did (RPBE in 4, and rev-vdW-DF2 in 2 if every adsorbate crowds every other), and wrongly in 3 of the 11 that didn't. It was off by 78 K (16%; +58 K) in 18 lowest reported temperatures of growth, against 47 K for guessing, and by 267 K (50%; +255 K) in 8 of decomposition, or 126 K (24%; +37 K) with graphite, against 86 K. Temperatures outside 50 to 650 °C count as those ends, and without graphite 9 of the 15 precursors didn't decompose below 650 °C. Most of the processes that grew the metal burn the ligands of Ru, Rh or Ir, and none confirms the model's growth from a chloride, or of a silicide or an aluminide.", "The model also missed our pass mark on published processes for Co, Cu, Ni, Pt, W and four nitrides, with no silicide or aluminide among them. They were listed beforehand, but the model was then changed after runs on closely related cycles, and a few weren't calculated. In rev-vdW-DF2 it grew the metal in 13 of 15 that did (7 if every adsorbate crowds every other, and 4 in RPBE), though two of those were only a Cu precursor's own decomposition. The count stayed at 13 until more of nitrogen's steps were added, which made it 14, but that came after these results had been seen, so the gain is no test. It grew the metal in just 2 of 12 more that had been set aside as poorer tests. It grew a conducting nitride in 2 of 10 that did, and only from 450 °C. Of 28 that gave an oxide, another nitride or nothing, it wrongly grew the conductor in 11 (4 with that crowding), and nothing in 14. With O₂ or O₃ as the only co-reactant, all 12 processes of Co, Cu, Ni and W really gave oxides, but it gave the metal in 7. It was off by a mean 122 K (23% of the absolute temperature; +89 K with its sign) in 11 lowest reported temperatures of growth, most of all on the nitrides, against 79 K for guessing their median. In 11 temperatures of decomposition, many only bounds and none on Cu or Ni, it was off by 264 K (51%; +264 K), or 135 K (26%; +84 K) with graphite, against 66 K. Those figures count as 650 °C the 2 that didn't grow below that, and the 7 that didn't decompose (1 with graphite).", "Against the tabulated enthalpies of 26 whole reactions of 12 precursors (halides, carbonyls and RuO₄), for each molecule of precursor, the mean absolute error was 1.57 eV (47% of the mean size) in rev-vdW-DF2, 1.59 (47%) in r²SCAN+rVV10, 1.94 (57%) in optB88-vdW and 1.76 (52%) in RPBE. Every one was too far uphill in every method, so the methods' spread doesn't show this error. VASP repeated three of them in all but RPBE, and was a further 0.05 to 0.36 eV uphill (2% to 13% of the error). In rev-vdW-DF2, 93 differences between them of over 0.3 eV (5.1 on average) were 15% off, and 95% had the right sign. So rev-vdW-DF2 missed our pass mark (0.5 eV and 15%). For 3 that burn two precursors' ligands, the mean absolute error was 5.53 eV (8.9% of the mean size) in rev-vdW-DF2, 4.46 (7.1%) in r²SCAN+rVV10, 5.67 (9.1%) in optB88-vdW and 4.88 (7.8%) in RPBE. So rev-vdW-DF2 missed our pass mark (the same).", "Against 15 barriers of small molecules on Ru, Rh, Ir and NiAl, derived from measurements (three are those of functionals that match molecular beams, one of them RPBE), the mean absolute error was 0.41 eV (46% of the mean size) in rev-vdW-DF2, 0.50 (55%) in r²SCAN+rVV10, 0.35 (39%) in optB88-vdW and 0.16 (18%) in RPBE. On average rev-vdW-DF2 put the 7 from the gas 0.56 eV (77%) too low, the 5 splittings on the surface 0.29 eV (31%) too low and the 3 recombinations 0.28 eV (22%) too high. In rev-vdW-DF2, 29 differences between them of over 0.2 eV (0.87 on average) were 58% off, and 86% had the right sign. So rev-vdW-DF2 missed our pass mark (0.2 eV and 25%, with differences under 50% off and 85% right in sign). RPBE met it. Trends between faces are barely tested. No measured case had a halogen, a precursor or a large ligand, or was on Mo or a silicide.", "Against 9 binding energies of H, O and small molecules on Ru, Rh and Ir, derived from measurements, the mean absolute error was 0.33 eV (29% of the mean size) in rev-vdW-DF2, 0.49 (43%) in r²SCAN+rVV10, 0.33 (29%) in optB88-vdW and 0.29 (25%) in RPBE. In rev-vdW-DF2, all of them were too strong. RPBE's error is mostly that of NH₃ and two alkanes, which it binds too weakly or not at all. In rev-vdW-DF2, 7 differences between them of over 0.2 eV (0.61 on average) were 25% off, and 100% had the right sign. So rev-vdW-DF2 missed our pass mark (0.2 eV and 25%, with differences under 50% off and 85% right in sign). Trends between faces are barely tested. No measured case had a halogen, a precursor or a large ligand, or was on Mo or a compound."], "this_network": {"fragments": 94, "steps": {"with a saddle": 154, "with no saddle on their lowest proposed path": 3, "with an estimated top": 12, "dropped, since a fragment of theirs falls apart by itself": 5}, "layers": 15}, "how_steps_are_given": "Each functional's list is the reaction energy and the barrier (electronic, in eV), and log10 of the rate constant per second at 200, 300 and 400 °C. All are for the bare face, and count from reactants that lie apart, so crowding changes them. A rate is the constant times each reactant's coverage, and a landing's is for one site at its dose's pressure. The bonds and the prefactor are rev-vdW-DF2's, and the prefactor goes with the electronic barrier at 300 °C. The lists of fastest steps rank only scissions, chosen transfers and desorption, and not additions or most other reverse steps, which may be faster.", "cycle": {"simulation": "rev-vdW-DF2's at 400 °C", "outcome": "no growth of W, with solid C favoured", "route": "A closed route for one unit of film, which doesn't run at any useful rate. It's pieced together from the commonest steps in any of that simulation's cycles, with a preference for taking up a co-reactant and for ordinary by-products.", "net": {"reaction": "WOCl4(g) + 11/3 SiH(CH3)3(g) → W(s) + 10/3 SiCl(CH3)3(g) + 1/3 SiCl2(g) + CO(g) + 10/3 H2(g)", "electronic energy, and free energy at 200, 300 and 400 °C with each gas at 1 bar, in eV": {"rev-vdW-DF2": [0.36, -1.94, -2.34, -2.75], "r²SCAN+rVV10": [0.48, -1.82, -2.22, -2.63], "optB88-vdW": [0.52, -1.79, -2.19, -2.59], "RPBE": [0.6, -1.7, -2.1, -2.51]}, "agreement": "The functionals agree on the sign at 300 °C, where they differ by up to 0.24 eV, or 11% of its mean size.", "by_other_methods": {"about": "Enthalpy at 298 K, partly from measurement. The gases and the solid's free atoms are in each method, in Gaussians, with rev-vdW-DF2's vibrations. The atoms condense by their elements' measured enthalpies of sublimation (CRC Handbook, 2000), and a compound forms from its elements in rev-vdW-DF2. It has no spin–orbit coupling, whose lowering of a heavy atom would put deposition further downhill. No rate or simulation uses it. Against the tabulated enthalpies of 12 reductions of gaseous halides and oxides by H₂, the mean absolute error was 0.46 eV (20% of the mean size) in ωB97M-V, 0.55 (23%) in ωB97M(2) and 0.35 (15%) in CCSD(T). So ωB97M-V missed our pass mark (0.5 eV and 15%). On the 26 reactions by which the slabs' methods were checked, the mean absolute error was 0.72 eV (21% of the mean size) in ωB97M-V, 0.85 (25%) in ωB97M(2) and 0.32 (9.4%) in CCSD(T). On the 3 that burn ligands, the mean absolute error was 1.68 eV (2.7% of the mean size) in ωB97M-V, 1.68 (2.7%) in ωB97M(2) and 0.32 (2.1%) in CCSD(T) (on the 1 that gave a value). No scored case had Rh or Ir.", "enthalpy_at_25_°C_eV": {"CCSD(T)": -0.9, "ωB97M-V": -1.41, "ωB97M(2)": -0.47}}}, "doses": [{"dose": "WOCl4", "sum": "WOCl4(g) + 11/3 Si* → W(s) + 1/3 SiCl2(g) + 10/3 SiCl* + O*", "steps": [{"step": "WOCl4(g) → WOCl4*", "rev-vdW-DF2": [-4.74, 0.0, 3.6, 3.6, 3.6], "r²SCAN+rVV10": [-5.32, 0.0, 3.6, 3.6, 3.6], "optB88-vdW": [-4.64, 0.0, 3.6, 3.6, 3.6], "RPBE": [-2.7, 0.0, 3.6, 3.6, 3.6]}, {"step": "WOCl4* → WCl4* + O*", "rev-vdW-DF2": [-1.08, 0.14, 11.2, 11.5, 11.7], "r²SCAN+rVV10": [-1.16, 0.22, 10.4, 10.8, 11.1], "optB88-vdW": [-1.04, 0.13, 11.3, 11.6, 11.7], "RPBE": [-0.92, 0.09, 11.7, 11.9, 12.0], "bonds_at_the_saddle": "W–O 2.40 Å", "log10_prefactor": 12.7}, {"step": "WCl4* → WCl3* + Cl*", "note": "In DFT further bonds parted beyond its top.", "rev-vdW-DF2": [-0.52, 0.02, 12.6, 12.6, 12.6], "r²SCAN+rVV10": [-0.58, 0.0, 12.8, 12.8, 12.8], "optB88-vdW": [-0.53, 0.03, 12.5, 12.5, 12.6], "RPBE": [-0.84, 0.07, 12.1, 12.2, 12.3], "bonds_at_the_saddle": "W–Cl 2.79 Å", "log10_prefactor": 12.8}, {"step": "WCl3* → WCl2* + Cl*", "rev-vdW-DF2": [-0.89, 0.41, 8.5, 9.3, 9.8], "r²SCAN+rVV10": [-1.0, 0.43, 8.3, 9.1, 9.6], "optB88-vdW": [-0.84, 0.41, 8.5, 9.3, 9.8], "RPBE": [-0.68, 0.56, 6.9, 7.9, 8.6], "bonds_at_the_saddle": "W–Cl 2.46 Å", "log10_prefactor": 12.8}, {"step": "WCl2* → WCl* + Cl*", "rev-vdW-DF2": [0.08, 0.74, 5.3, 6.7, 7.7], "r²SCAN+rVV10": [-0.05, 0.8, 4.7, 6.2, 7.3], "optB88-vdW": [0.09, 0.75, 5.3, 6.7, 7.7], "RPBE": [-0.1, 0.79, 4.8, 6.3, 7.3], "bonds_at_the_saddle": "W–Cl 3.09 Å", "log10_prefactor": 13.2}, {"step": "WCl* → W* + Cl*", "rev-vdW-DF2": [-0.03, 0.47, 7.5, 8.4, 9.0], "r²SCAN+rVV10": [-0.03, 0.55, 6.6, 7.6, 8.3], "optB88-vdW": [0.03, 0.49, 7.3, 8.2, 8.8], "RPBE": [0.32, 0.77, 4.3, 5.7, 6.7], "bonds_at_the_saddle": "W–Cl 2.92 Å", "log10_prefactor": 12.5}, {"step": "Cl* + Si* → SiCl*", "times": "11/3", "rev-vdW-DF2": [0.7, 1.1, 1.1, 3.1, 4.5], "r²SCAN+rVV10": [0.77, 1.23, -0.3, 2.0, 3.6], "optB88-vdW": [0.65, 1.06, 1.5, 3.5, 4.9], "RPBE": [0.33, 0.88, 3.4, 5.0, 6.2], "bonds_at_the_saddle": "Si–Cl 2.17 Å", "log10_prefactor": 12.8}, {"step": "SiCl* + Cl* → SiCl2*", "times": "1/3", "note": "In DFT further bonds parted beyond its top.", "rev-vdW-DF2": [1.28, 1.32, -1.1, 1.4, 3.1], "r²SCAN+rVV10": [1.49, 1.56, -3.7, -0.8, 1.3], "optB88-vdW": [1.26, 1.3, -0.9, 1.5, 3.2], "RPBE": [1.43, 1.51, -3.1, -0.3, 1.7], "bonds_at_the_saddle": "Si–Cl 2.55 Å", "log10_prefactor": 13.0}, {"step": "SiCl2* → SiCl2(g)", "times": "1/3", "rev-vdW-DF2": [3.08, 3.08, -14.9, -9.4, -5.5], "r²SCAN+rVV10": [3.59, 3.59, -20.3, -13.9, -9.3], "optB88-vdW": [2.96, 2.96, -13.6, -8.3, -4.6], "RPBE": [2.14, 2.14, -4.9, -1.1, 1.5], "log10_prefactor": 17.7}, {"step": "W* → W(s)", "reaction_energy_eV": {"rev-vdW-DF2": -1.3, "r²SCAN+rVV10": -1.36, "optB88-vdW": -1.22, "RPBE": -1.2}}]}, {"dose": "SiH(CH3)3", "sum": "11/3 SiH(CH3)3(g) + 10/3 SiCl* + O* → 10/3 SiCl(CH3)3(g) + CO(g) + 10/3 H2(g) + 11/3 Si*", "steps": [{"step": "SiH(CH3)3(g) → Si(CH3)3* + H*", "times": "11/3", "note": "No minimum was found for SiH(CH3)3*, whose pieces stand for it.", "rev-vdW-DF2": [-1.95, 0.0, 5.0, 4.9, 4.9], "r²SCAN+rVV10": [-2.4, 0.0, 5.0, 4.9, 4.9], "optB88-vdW": [-1.78, 0.0, 5.0, 4.9, 4.9], "RPBE": [-0.77, 0.0, 5.0, 4.9, 4.9]}, {"step": "Si(CH3)3* → Si(CH3)2* + CH3*", "times": "1/3", "rev-vdW-DF2": [-0.51, 0.48, 8.3, 9.2, 9.8], "r²SCAN+rVV10": [-0.62, 0.51, 7.9, 8.9, 9.5], "optB88-vdW": [-0.41, 0.5, 8.0, 8.9, 9.6], "RPBE": [-0.45, 0.51, 8.0, 8.9, 9.5], "bonds_at_the_saddle": "Si–C 2.34 Å", "log10_prefactor": 13.3}, {"step": "Si(CH3)2* → SiCH3* + CH3*", "times": "1/3", "rev-vdW-DF2": [-1.01, 0.16, 11.2, 11.5, 11.7], "r²SCAN+rVV10": [-1.18, 0.16, 11.1, 11.4, 11.6], "optB88-vdW": [-0.92, 0.16, 11.1, 11.4, 11.6], "RPBE": [-0.95, 0.15, 11.2, 11.5, 11.7], "bonds_at_the_saddle": "Si–C 2.33 Å", "log10_prefactor": 12.8}, {"step": "SiCH3* → CH3* + Si*", "times": "1/3", "rev-vdW-DF2": [0.0, 1.18, 0.1, 2.2, 3.6], "r²SCAN+rVV10": [-0.08, 1.29, -1.1, 1.2, 2.8], "optB88-vdW": [0.1, 1.21, -0.3, 1.9, 3.4], "RPBE": [0.36, 1.41, -2.4, 0.1, 1.9], "bonds_at_the_saddle": "C–Si 2.31 Å", "log10_prefactor": 12.5}, {"step": "SiCl* → Cl* + Si*", "times": "10/3", "rev-vdW-DF2": [-0.7, 0.4, 7.9, 8.7, 9.2], "r²SCAN+rVV10": [-0.77, 0.46, 7.4, 8.2, 8.8], "optB88-vdW": [-0.65, 0.41, 7.9, 8.6, 9.2], "RPBE": [-0.33, 0.55, 6.4, 7.4, 8.1], "bonds_at_the_saddle": "Si–Cl 2.17 Å", "log10_prefactor": 12.2}, {"step": "Si(CH3)3* + Cl* → SiCl(CH3)3*", "times": "10/3", "rev-vdW-DF2": [1.52, 1.96, -7.0, -3.3, -0.7], "r²SCAN+rVV10": [1.81, 2.26, -10.2, -5.9, -2.9], "optB88-vdW": [1.29, 1.8, -5.4, -1.9, 0.5], "RPBE": [0.94, 1.65, -3.7, -0.6, 1.7], "bonds_at_the_saddle": "Si–Cl 2.46 Å", "log10_prefactor": 14.0}, {"step": "SiCl(CH3)3* → SiCl(CH3)3(g)", "times": "10/3", "rev-vdW-DF2": [0.67, 0.67, 9.3, 10.4, 11.1], "r²SCAN+rVV10": [0.79, 0.79, 8.0, 9.3, 10.2], "optB88-vdW": [0.74, 0.74, 8.6, 9.8, 10.6], "RPBE": [-0.22, 0.0, 13.0, 13.1, 13.1], "log10_prefactor": 16.3}, {"step": "CH3* → CH2* + H*", "rev-vdW-DF2": [-0.43, 0.58, 8.4, 9.3, 10.0], "r²SCAN+rVV10": [-0.52, 0.62, 8.0, 8.9, 9.6], "optB88-vdW": [-0.39, 0.6, 8.1, 9.1, 9.7], "RPBE": [-0.39, 0.62, 8.0, 9.0, 9.7], "bonds_at_the_saddle": "C–H 1.69 Å", "log10_prefactor": 14.4}, {"step": "CH2* → CH* + H*", "rev-vdW-DF2": [-0.88, 0.18, 11.9, 12.1, 12.2], "r²SCAN+rVV10": [-1.08, 0.09, 12.8, 12.9, 12.9], "optB88-vdW": [-0.86, 0.22, 11.4, 11.7, 11.9], "RPBE": [-0.92, 0.15, 12.2, 12.3, 12.5], "bonds_at_the_saddle": "C–H 1.46 Å", "log10_prefactor": 13.7}, {"step": "CH* → C* + H*", "rev-vdW-DF2": [0.11, 1.28, 0.6, 2.8, 4.4], "r²SCAN+rVV10": [0.01, 1.27, 0.7, 2.9, 4.4], "optB88-vdW": [0.17, 1.33, 0.1, 2.3, 4.0], "RPBE": [0.25, 1.32, 0.2, 2.5, 4.1], "bonds_at_the_saddle": "C–H 1.58 Å", "log10_prefactor": 14.1}, {"step": "C* + O* → CO*", "rev-vdW-DF2": [1.85, 2.49, -13.0, -8.4, -5.2], "r²SCAN+rVV10": [2.06, 2.76, -15.9, -10.8, -7.2], "optB88-vdW": [1.81, 2.45, -12.6, -8.0, -4.9], "RPBE": [1.53, 2.36, -11.6, -7.2, -4.2], "bonds_at_the_saddle": "C–O 1.88 Å", "log10_prefactor": 13.5}, {"step": "CO* → CO(g)", "rev-vdW-DF2": [2.05, 2.05, -5.1, -1.4, 1.2], "r²SCAN+rVV10": [2.33, 2.33, -8.1, -3.9, -1.0], "optB88-vdW": [1.95, 1.95, -4.0, -0.5, 1.9], "RPBE": [1.52, 1.52, 0.5, 3.2, 5.1], "log10_prefactor": 16.6}, {"step": "2 H* → H2*", "times": "10/3", "rev-vdW-DF2": [1.03, 1.07, 2.5, 4.6, 6.0], "r²SCAN+rVV10": [1.21, 1.23, 0.6, 3.0, 4.8], "optB88-vdW": [1.0, 1.05, 2.8, 4.7, 6.1], "RPBE": [1.01, 1.06, 2.7, 4.7, 6.1], "bonds_at_the_saddle": "H–H 1.05 Å", "log10_prefactor": 14.0}, {"step": "H2* → H2(g)", "times": "10/3", "rev-vdW-DF2": [0.43, 0.43, 10.3, 11.0, 11.5], "r²SCAN+rVV10": [0.58, 0.58, 8.8, 9.7, 10.4], "optB88-vdW": [0.37, 0.37, 11.0, 11.5, 11.9], "RPBE": [0.25, 0.25, 12.2, 12.6, 12.8], "log10_prefactor": 14.8}]}]}, "competing_reactions": {"fastest_steps_of_each_reactant_and_ligand": {"WOCl4*": [{"step": "WOCl4* → WOCl3* + Cl*", "note": "Its lowest proposed path had no saddle. Any further barrier is the height of a pose on that path over the lowest one.", "rev-vdW-DF2": [-1.22, 0.0, 13.0, 13.1, 13.1], "r²SCAN+rVV10": [-1.28, 0.0, 13.0, 13.1, 13.1], "optB88-vdW": [-1.22, 0.0, 13.0, 13.1, 13.1], "RPBE": [-1.4, 0.0, 13.0, 13.1, 13.1], "log10_prefactor": 13.1}, {"step": "WOCl4* → WCl4* + O*", "values": "as above"}, {"step": "WOCl4* + Si* → WOCl3* + SiCl*", "rev-vdW-DF2": [-0.52, 0.77, 4.8, 6.2, 7.2], "r²SCAN+rVV10": [-0.51, 0.84, 4.0, 5.6, 6.7], "optB88-vdW": [-0.57, 0.78, 4.6, 6.1, 7.1], "RPBE": [-1.07, 0.67, 5.9, 7.1, 8.0], "bonds_at_the_saddle": "W–Cl 3.14 Å, Cl–Si 2.25 Å", "log10_prefactor": 13.0}, {"step": "WOCl4* → WOCl4(g)", "rev-vdW-DF2": [4.74, 4.74, -31.9, -23.3, -17.2], "r²SCAN+rVV10": [5.32, 5.32, -38.1, -28.4, -21.6], "optB88-vdW": [4.64, 4.64, -30.9, -22.4, -16.5], "RPBE": [2.7, 2.7, -10.2, -5.4, -2.0], "log10_prefactor": 18.4}]}, "the_precursor_alone": {"about": "One dose and purge of the precursor on the clean face at 400 °C, in rev-vdW-DF2's simulation.", "gases_given_off_less_taken_up_per_nm2": {"WOCl4(g)": -5.4, "WOCl3(g)": 2.6, "Cl2(g)": 1.2, "WO2Cl2(g)": 0.52, "WCl4(g)": 0.2}, "left_on_each_nm2": {"Cl*": 9.3, "O*": 1.7}, "doubt": "For its gases to leave at 400 °C, the model's crowding has to weaken their binding: WOCl3's by at least 2.3 eV, Cl2's by at least 3.4 eV and WO2Cl2's by at least 1.5 eV. On a real face they may stay, or react in another way.", "one_of_its_routes": "WOCl4(g) → WOCl3(g) + Cl*", "steps": [{"step": "WOCl4(g) → WOCl4*", "values": "as above"}, {"step": "WOCl4* → WOCl3* + Cl*, with no saddle by assumption", "note": "Many starts of WOCl4* fell apart as they relaxed on the learned potential PET-MAD, so the simulation lets it split and rejoin with no saddle, beside any path that has one. DFT didn't test that.", "reaction_energy_eV": {"rev-vdW-DF2": -1.22, "r²SCAN+rVV10": -1.28, "optB88-vdW": -1.22, "RPBE": -1.4}}, {"step": "WOCl3* → WOCl3(g)", "rev-vdW-DF2": [5.07, 5.07, -33.8, -24.6, -18.1], "r²SCAN+rVV10": [5.44, 5.44, -37.8, -27.9, -20.9], "optB88-vdW": [5.01, 5.01, -33.2, -24.1, -17.7], "RPBE": [3.43, 3.43, -16.4, -10.2, -5.9], "log10_prefactor": 20.0}]}, "by_thermodynamics": {"about": "Each reactant's most favourable overall reaction by itself or with the film, whatever its rate, among the calculated solids and this network's gases, by rev-vdW-DF2's free energy at 300 °C.", "WOCl4": "none", "SiH(CH3)3": {"reaction": "7/2 W(s) + SiH(CH3)3(g) → 1/2 WSi2(s) + 3 WC(s) + 5 H2(g)", "electronic energy, and free energy at 200, 300 and 400 °C with each gas at 1 bar, in eV": {"rev-vdW-DF2": [0.3, -2.46, -2.84, -3.24], "r²SCAN+rVV10": [0.85, -1.9, -2.29, -2.68], "optB88-vdW": [0.62, -2.13, -2.52, -2.91], "RPBE": [1.67, -1.08, -1.46, -1.86]}, "agreement": "The functionals agree on the sign at 300 °C, where they differ by up to 1.38 eV, or 61% of its mean size."}}, "decomposition_in_the_gas": {"method": "Single points in Gaussian bases in our DFT code, on PBE0-D3(BJ) structures, for the single steps that a search with the learned potential OrbMol-v2 found likeliest. Saddles have transition-state theory's rates, and bonds that break without one a ceiling, from rejoining at every collision. The rates are for 10 Pa of the vapour in 100 Pa of N2, and are forward ones alone, so less is lost where the products rejoin. Surfaces, chains and routes of several steps aren't counted, and can be far faster. Against 5 measured rates of silanes' and aluminium alkyls' eliminations at high pressure, the rates were off by a mean factor of 18.1 in ωB97M-V, 19.8 in PBE0-D3(BJ) and 86.0 in r²SCAN-D4. As free-energy barriers, in ωB97M-V, 8 differences between them of over 0.2 eV (0.68 on average) were 29% off, and 100% had the right sign. So ωB97M-V missed our pass mark (tenfold, with differences under 50% off and 85% right in sign). No transition metal's rate was checked, nor the slowing at low pressure. These rates aren't in the simulation.", "WOCl4": {"fastest_at_400_°C": "WOCl4 → WOCl3 + Cl", "log10 of a ceiling on the calculated channels' forward rate per second at 200, 300 and 400 °C": {"ωB97M-V": [-11.9, -7.3, -4.2], "PBE0-D3(BJ)": [-13.7, -8.6, -5.3], "r²SCAN-D4": [-15.8, -10.2, -6.5], "ωB97M(2)": [-13.5, -8.5, -5.1], "CCSD(T)": [-12.6, -7.8, -4.6]}}, "SiH(CH3)3": {"fastest_at_400_°C": "SiH(CH3)3 → Si(CH3)2 + CH4", "log10 of the calculated channels' forward rate per second at 200, 300 and 400 °C": {"ωB97M-V": [-21.5, -15.3, -10.8], "PBE0-D3(BJ)": [-20.0, -14.0, -9.5], "r²SCAN-D4": [-19.3, -13.0, -8.4], "ωB97M(2)": [-22.0, -15.7, -11.0], "CCSD(T)": [-21.1, -14.9, -10.3]}}}}, "simulated_growth": {"about": "Simulated every 25 °C. Growth is the metal's atoms a nm² in the last cycle, and counts from 0.15. It's unlimited, as in chemical vapour deposition, if it's over 30 or if a dose of the precursor by itself still deposits over a quarter as much after 200 to 1,900 s of it, on the shared steps, which lack any traps or routes that this cycle's add. That deposit may then still be changing, by tenfold or more. What one reactant deposits otherwise is named at about that share, and etching is a net loss of the metal. Such rates assume an endless supply of gas. Self-limited growth needn't be saturated, since the cycle may clear the residues that stop a reactant by itself. A window is where growth is self-limited, the metal's share of the deposit is within 9 at.% of the film's, the precursor doesn't go on depositing with its residues, and no foreign solid is named. One is named only if it's favoured at the end of every dose (in unlimited growth, of the precursor's), among the elements and the incomplete set of compounds, nearly all binary, that were calculated. The face also has to hold over one atom a nm² of each of its foreign elements, even if only in whole ligands, so a solid may be favoured within a window too. Of several, the one that gains most for each of its atoms is named, though another may be more stable. Where the cycles swing, and no solid passes that test in all of them, one that passes it in over half of them is named. All four functionals put every checked deposition from a halide, a carbonyl or RuO4 too far uphill, by about half of its enthalpy's mean size, so a lack of growth, or etching, may be false even where they agree.", "doubt": "WCl4 leaves as fast as its vapour pressure in the model allows at 75 °C in r²SCAN+rVV10. That rate is an upper bound, and the pressure can be several powers of ten off, so any etching, onset or end of growth there is unsure.", "rev-vdW-DF2": {"outcomes": {"50 to 650 °C": "no growth of W, with solid C favoured"}, "°C": [100, 150, 200, 250, 300, 350, 400], "W in a cycle": [0, 0, 0, 0, 0, 0, 0], "W from the precursor alone": [0.021, 0, 0, 0, 0, 0, 0], "at_400_°C_where_the_cycles_give_no_growth": {"left_on_each_nm2": {"C2*": 7.0, "Si*": 4.9, "SiCl*": 2.6, "SiCH3*": 1.5}}}, "r²SCAN+rVV10": {"outcomes": {"50 to 600 °C": "no growth of W, with solid C favoured", "625 to 650 °C": "self-limited growth"}, "°C": [100, 150, 200, 250, 300, 350, 400], "W in a cycle": [0, 0, 0, 0, 0, 0, 0], "W from the precursor alone": [0, 0, 0, 0, 0, 0, 0], "where_the_layer_swings_from_cycle_to_cycle_so_that_the_last_ones'_mean_is_given": "450 and 525 to 575 °C", "at_400_°C_where_the_cycles_give_no_growth": {"left_on_each_nm2": {"SiCH3*": 6.2, "O*": 4.8, "C2*": 4.6, "SiCl*": 0.43}}}, "optB88-vdW": {"outcomes": {"50 to 650 °C": "no growth of W, with solid C favoured"}, "°C": [100, 150, 200, 250, 300, 350, 400], "W in a cycle": [0.0069, 0, 0, 0, 0, 0, 0], "W from the precursor alone": [0.02, 0, 0, 0, 0, 0, 0], "still_changing_in_the_last_cycle": "175 °C", "at_400_°C_where_the_cycles_give_no_growth": {"left_on_each_nm2": {"C2*": 7.0, "SiCH3*": 5.2, "Si*": 1.4, "SiCl*": 0.66}}}, "RPBE": {"outcomes": {"50 to 75 °C": "no growth of W", "100 to 650 °C": "no growth of W, with solid C favoured"}, "°C": [100, 150, 200, 250, 300, 350, 400], "W in a cycle": [0, 0, 0, 0, 0, 0, 0], "W from the precursor alone": [0, 0, 0, 0, 0, -0.009, -0.38], "where_the_layer_swings_from_cycle_to_cycle_so_that_the_last_ones'_mean_is_given": "175 °C", "at_400_°C_where_the_cycles_give_no_growth": {"left_on_each_nm2": {"C2*": 7.0, "SiCH3*": 6.6, "O*": 0.088}}}, "rev-vdW-DF2, if every adsorbate crowds every other": {"50 to 75 °C": "no growth of W", "100 to 125 °C": "no growth of W, with solid WCl2 favoured", "150 °C": "no growth of W, with solid WCl4 favoured", "175 to 275 °C": "no growth of W, with solid WCl3 favoured", "300 to 475 °C": "no growth of W", "500 to 575 °C": "etching", "600 °C": "no growth of W, with solid WC favoured", "625 to 650 °C": "no growth of W, with solid W17O47 favoured"}, "rev-vdW-DF2, if a metal atom can join or leave the film with one halogen, as at a kink": {"50 to 650 °C": "no growth of W, with solid C favoured"}}, "one_simulated_cycle": {"about": "Cycle 100 of rev-vdW-DF2's simulation at 400 °C, on each nm². Only the largest amounts are given.", "doses": [{"dose": "WOCl4", "gases_given_off_less_taken_up": {}, "left_after_its_purge": {"C2*": 7.0, "Si*": 4.9, "SiCl*": 2.6, "SiCH3*": 1.5}}, {"dose": "SiH(CH3)3", "gases_given_off_less_taken_up": {"CH3(g)": 0.022, "SiH(CH3)3(g)": -0.013, "CH4(g)": 0.011, "SiCl2(g)": 0.005}, "left_after_its_purge": {"C2*": 7.0, "Si*": 4.9, "SiCl*": 2.6, "SiCH3*": 1.5}}], "atoms_still_piling_up_in_each_cycle": {"H": 0.014, "Si": 0.0056, "C": 0.005}}, "simulated_window_up_to_400_°C": {"rev-vdW-DF2": "none", "r²SCAN+rVV10": "none", "optB88-vdW": "none", "RPBE": "none", "agreement": "No functional has one.", "rev-vdW-DF2, if every adsorbate crowds every other": "none", "rev-vdW-DF2, if a metal atom can join or leave the film with one halogen, as at a kink": "none"}}